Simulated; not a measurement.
{"formula": "SiTeSe", "space_group": "C2/m", "property": "plasma frequency and Fermi velocity", "method": {"name": "r²SCAN+rVV10", "program": "The DFT code and BoltzTraP2 26.3.1", "known_error": "In our tests on 28 metals, its plasma frequencies missed the measured ones by 13% in the median and were mostly too high, most of all in the magnets Fe and FeSn, at 1.7 and 2.6 times the measured."}, "notes": ["BoltzTraP2 interpolated the bands from 2570 irreducible k-points. The sums over the Fermi surface are at 300 K, without spin–orbit coupling. The plasma frequency is Drude's, unscreened. All electrons are taken to have one mean free path λ, which isn't calculated. Correlations that make electrons heavier are left out."], "caution": "Some of these results are doubtful; see the notes after them.", "structure": {"cell": {"a": 15.074, "b": 3.353, "c": 7.93, "beta": 118.08}, "sites": [["Si", "4i", 0.0335, 0, 0.1666], ["Te", "4i", 0.1045, 0, 0.742], ["Se", "4i", 0.3527, 0, 0.7021]], "relaxed_in": "r²SCAN+rVV10", "starting_structure": "a calculated one from the Alexandria database"}, "values": {"plasma_frequency_eV": 3.74, "rms_fermi_velocity_1e5_m_per_s": 6.77, "resistivity_times_mean_free_path_1e-16_ohm_m2": 30.8, "lowest_plasma_frequency_eV": 0.41, "highest_plasma_frequency_eV": 6.3, "resistivity_times_mean_free_path_along_best_axis_1e-16_ohm_m2": 12.3, "resistivity_times_mean_free_path_along_worst_axis_1e-16_ohm_m2": 874}, "ground_state": {"method": "r²SCAN+rVV10", "program": "dft", "energy_above_hull_meV_per_atom": 111, "magnetic_order": "none"}, "notes_on_the_results": {"notes": ["The plasma frequency is 6.30 eV along b, 1.48 at 27° from the normal to the ab plane and 0.41 at 27° from a, with a root mean square of 3.74.", "The resistivity times λ is 12.3 × 10⁻¹⁶ Ω m² along b, 68.7 at 28° from the normal to the ab plane and 874 at 28° from a, with a harmonic mean of 30.8.", "Its free electrons move almost only along one direction. Such a metal often opens a gap by a Peierls distortion, which needs a larger cell or less symmetry than the relaxation allows."]}, "run_times": {"this_property": ["r²SCAN+rVV10 single point with band energies, 7 runs (6 atoms, 288 k-points): from 8 s (bands at 128 k-points) to 31 s (bands at 2,570 k-points) on 16 vCPUs (AMD EPYC), summing to 1.7 min.", "BoltzTraP2, band interpolation and Boltzmann transport, 4 runs (6 atoms, 3 bands): from 3 s (128 irreducible k-points) to 31 s (2,570 irreducible k-points) on 4 vCPUs (Intel Xeon), summing to 45 s.", "Together these used 30 vCPU-minutes."]}}